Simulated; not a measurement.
{"formula": "Sr3Pd2O5", "space_group": "Immm", "property": "electric field gradients and quadrupole couplings", "method": {"name": "r²SCAN", "program": "dft", "known_error": "In our tests on 74 crystals, 83 quadrupole couplings of various elements lay typically 10% from the measured ones, and within 25% four times in five, though small ones can be far off."}, "notes": ["The gradients are for atoms at rest. Vzz is the tensor's principal value of largest size. A coupling is the size of eQVzz/h, for the isotope's tabulated quadrupole moment Q (Stone, IAEA, INDC(NDS)-0833, 2021). A site's number counts its element's sites in the structure's order."], "caution": "Some of these results are doubtful; see the notes after them.", "values": {"sites": {"Sr1": {"Vzz_1e21_V_per_m2": -4.53, "asymmetry": 0.33, "isotope": "87Sr", "quadrupole_coupling_size_MHz": 33.4, "highest_NQR_line_MHz": 5.52}, "Sr2": {"Vzz_1e21_V_per_m2": -1.66, "asymmetry": 0.07, "isotope": "87Sr", "quadrupole_coupling_size_MHz": 12.2, "highest_NQR_line_MHz": 2.04}, "Pd": {"Vzz_1e21_V_per_m2": null}, "O1": {"Vzz_1e21_V_per_m2": 15.1, "asymmetry": 0.2, "Vzz_axis": "along c (towards a neighbouring Pd)", "isotope": "17O", "quadrupole_coupling_size_MHz": 9.37, "highest_NQR_line_MHz": 2.79}, "O2": {"Vzz_1e21_V_per_m2": 10.5, "asymmetry": 0.02, "Vzz_axis": "along c (towards a neighbouring Pd)", "isotope": "17O", "quadrupole_coupling_size_MHz": 6.51, "highest_NQR_line_MHz": 1.95}, "O3": {"Vzz_1e21_V_per_m2": 15.6, "asymmetry": 0.15, "Vzz_axis": "along b (towards a neighbouring Pd)", "isotope": "17O", "quadrupole_coupling_size_MHz": 9.65, "highest_NQR_line_MHz": 2.88}}}, "structure": {"cell": {"a": 3.502, "b": 4.02, "c": 20.853}, "sites": [["Sr", "2a", 0, 0, 0], ["Sr", "4i", 0, 0, 0.1858], ["Pd", "4i", 0, 0, 0.4013], ["O", "2c", 0.5, 0.5, 0], ["O", "4i", 0, 0, 0.3043], ["O", "4j", 0.5, 0, 0.0951]], "relaxed_in": "r²SCAN", "starting_structure": "a calculated one, made by putting other elements into a structure from the Materials Project or the Crystallography Open Database and relaxing it with the learned potential PET-OMat"}, "ground_state": {"method": "r²SCAN", "program": "dft", "energy_above_hull_meV_per_atom": 29, "magnetic_order": "none"}, "notes_on_the_results": {"notes": ["In 10²¹ V/m², Vzz comes out as −11.6 (asymmetry 0.02) at Pd. That isn't given as a value, since it's what is left of large parts that cancel, on which our codes have disagreed.", "By Löwdin's projections, O1's p orbital along the axis of Vzz holds 1.43 electrons, and the two across it 1.78 each on average; O2's p orbital along the axis of Vzz holds 1.48 electrons, and the two across it 1.74 each on average; O3's p orbital along the axis of Vzz holds 1.42 electrons, and the two across it 1.78 each on average. These counts move charge from anions to cations, so they compare only between sites with like neighbours, and to about 0.03 electron. In our tests such counts followed large changes of a gradient, but not always those of about 10%.", "At Sr1 and Sr2, a coarser mesh of k-points may change the gradient by up to a quarter, or by 0.04 × 10²¹ V/m² where it is small.", "The remaining notes are on the crystal's structure and ground state.", "The ground state's bands, in r²SCAN, touch or overlap only slightly, and that functional can close a real gap."]}, "run_times": {"this_property": ["r²SCAN single point with electric field gradients, 2 runs (10 atoms): 18 s (1,280 k-points) and 22 s (3,125 k-points) on 16 vCPUs.", "r²SCAN single point (10 atoms, 675 k-points): 34 s on 4 vCPUs (AMD EPYC).", "Together these used 13 vCPU-minutes."]}}